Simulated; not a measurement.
{"formula": "Ba2SnO4", "space_group": "I4/mmm", "property": "self-trapping of a carrier as a small polaron", "of": {"carrier": "electron"}, "method": {"name": "r²SCAN supercell at one k-point, searched from several distortions in PBEsol, with the carrier's self-interaction avoided by taking its energy from an orbital of the distorted, neutral cell and its forces from a run with a twentieth of it, and corrected for the cell's size", "program": "VASP 6.6.1, with our DFT code for the permittivities, and pydefect 0.10.1 for the correction", "known_error": "In 34 cases in oxides and halides, of which only three were free holes, it agreed with measurement on whether a carrier traps itself."}, "notes": ["A starting distortion around a single atom was calculated for Ba and Sn, and for no other element.", "The values leave out spin–orbit coupling.", "The remaining notes are on the crystal's structure and ground state.", "The gap in r²SCAN is typically 20 to 30% too narrow, by our tests."], "structure": {"cell": {"a": 4.159, "c": 13.311}, "sites": [["Ba", "4e", 0, 0, 0.3538], ["Sn", "2a", 0, 0, 0], ["O", "4c", 0, 0.5, 0], ["O", "4e", 0, 0, 0.1552]], "relaxed_in": "r²SCAN", "starting_structure": "a measured one from the Crystallography Open Database"}, "values": {"trapping_energy_eV": 0.0}, "ground_state": {"method": "r²SCAN", "program": "our DFT code", "energy_above_hull_meV_per_atom": 0, "magnetic_order": "none"}, "notes_on_the_results": {"notes": ["The supercell has 63 atoms, and its images lie 11.1 Å apart. In that cell, at one k-point, VASP relaxed three starting distortions with PBEsol, in which none bound the electron, and then the likeliest of them with r²SCAN. In r²SCAN, at that k-point, the undistorted cell's lowest empty orbital is 49% on Sn, 42% on O and 9% on Ba, counting only what lies within spheres about the atoms, which would miss much of it if it is s-like.", "No self-trapped electron was found. Held on a single Sn (one with 6 O neighbours), it costs 0.39 eV more than a free electron at the conduction-band bottom, and is on the verge of spreading out. So the trapping energy is given as 0. A large polaron, wider than the cell, isn't ruled out."]}, "run_times": {"this_property": ["Our DFT code, r²SCAN single point (7 atoms, 72 k-points): 4 s on 4 vCPUs (Intel Xeon).", "Our DFT code, r²SCAN DFPT Γ-point phonons, permittivity and Born charges with their ground state (7 atoms, 72 k-points, 72-point k-mesh for the field's response in a reduced basis): 4.4 min on 4 vCPUs (Intel Xeon).", "pydefect, finite-size charge corrections, 2 runs: 3 s each on 4 vCPUs (AMD EPYC)."]}}